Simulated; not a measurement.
{"formula": "MnFe5(PO4)6", "space_group": "P1", "property": "effective masses", "method": {"name": "r²SCAN+U without spin–orbit coupling or phonons, as the bare bands' conductivity masses, averaged over each edge's carriers at 300 K", "program": "The DFT code and BoltzTraP2 26.3.1"}, "notes": ["A carrier's mass is the harmonic mean over directions.", "The distance to the next band is the least at one k-point, among the states within 0.1 eV of the edge.", "A density-of-states mass is that of one band with both spins which would hold as many carriers.", "The moments are held in their order, which a real crystal may have lost at 300 K. Another order, even of nearly the same energy, can halve or double a heavy mass.", "Values are capped at 50 mₑ. A heavier mass is only rough, and the interpolation's noise can make it far too light.", "These masses can depend strongly on the U, and with the same U two codes differed by a quarter in one of our tests. Real carriers in such a crystal may hop as small polarons, which are left out.", "Coordinates of k are in the reciprocal axes of the conventional cell.", "The remaining notes are on the crystal's structure and ground state.", "In our tests on oxides, the gap in r²SCAN with a U missed measured ones by 0.5 eV on average, and was about as often too wide as too narrow.", "r²SCAN+U can choose the wrong magnetic order, or give one to a crystal that really has none.", "With a U, an order of the d orbitals can distort a crystal far more than it really does."], "caution": "Some of these results are doubtful; see the notes after them.", "values": {"electron_mass_mₑ": "over 50", "electron_masses_by_direction_mₑ": {"at 5° from [011]": "over 50", "at 10° from [01−1]": "over 50", "at 11° from the normal to the bc plane": "over 50"}, "electron_density_of_states_mass_mₑ": 20, "effective_density_of_conduction_states_at_300_K_per_cm3": 2.2e+21, "conduction_bottom_at": "Γ", "distance_to_the_next_conduction_band_of_its_spin_eV": 0.0, "distance_to_the_conduction_bottom_of_the_other_spin_eV": 0.05, "hole_mass_mₑ": 16, "hole_masses_by_direction_mₑ": {"at 9° from [1−1−1]": 8.1, "at 8° from a": 20, "at 3° from [01−1]": 49}, "hole_density_of_states_mass_mₑ": 5.2, "effective_density_of_valence_states_at_300_K_per_cm3": 3e+20, "valence_top_at": "zone-boundary point k = (0, 0.5, 0)", "distance_to_the_next_valence_band_of_its_spin_eV": 0.65, "distance_to_the_valence_top_of_the_other_spin_eV": 0.72}, "structure": {"cell": {"a": 8.272, "b": 8.349, "c": 8.423, "alpha": 61.23, "beta": 61.96, "gamma": 61.99}, "sites": [["Mn", "1a", 0, 0, 0], ["Fe", "1a", 0.2145, 0.2061, 0.2064], ["Fe", "1a", 0.3604, 0.3541, 0.3542], ["Fe", "1a", 0.5099, 0.4986, 0.4995], ["Fe", "1a", 0.7128, 0.7086, 0.7062], ["Fe", "1a", 0.8638, 0.8519, 0.8483], ["P", "1a", 0.1115, 0.3987, 0.8069], ["P", "1a", 0.3126, 0.8991, 0.5994], ["P", "1a", 0.4048, 0.808, 0.1016], ["P", "1a", 0.612, 0.3062, 0.904], ["P", "1a", 0.8089, 0.1044, 0.4035], ["P", "1a", 0.9114, 0.6057, 0.3059], ["O", "1a", 0.0393, 0.2401, 0.8516], ["O", "1a", 0.108, 0.9084, 0.7473], ["O", "1a", 0.1144, 0.4507, 0.2901], ["O", "1a", 0.1872, 0.3568, 0.9593], ["O", "1a", 0.2477, 0.8529, 0.0277], ["O", "1a", 0.2635, 0.4157, 0.6045], ["O", "1a", 0.3001, 0.104, 0.4466], ["O", "1a", 0.3624, 0.9614, 0.1751], ["O", "1a", 0.3646, 0.7462, 0.5208], ["O", "1a", 0.4183, 0.6039, 0.257], ["O", "1a", 0.457, 0.2894, 0.1044], ["O", "1a", 0.4633, 0.8549, 0.6807], ["O", "1a", 0.5422, 0.3493, 0.7465], ["O", "1a", 0.6051, 0.2612, 0.4212], ["O", "1a", 0.6085, 0.7942, 0.9484], ["O", "1a", 0.686, 0.4606, 0.863], ["O", "1a", 0.7565, 0.5345, 0.3401], ["O", "1a", 0.7701, 0.1032, 0.9169], ["O", "1a", 0.7965, 0.9487, 0.6075], ["O", "1a", 0.843, 0.0312, 0.2564], ["O", "1a", 0.8664, 0.6722, 0.4642], ["O", "1a", 0.9267, 0.7656, 0.1033], ["O", "1a", 0.9547, 0.6008, 0.7941], ["O", "1a", 0.9658, 0.1791, 0.3588]], "relaxed_in": "r²SCAN+U (U = 1.7 eV on Mn and 2.5 eV on Fe)", "starting_structure": "a calculated one from the Alexandria database"}, "ground_state": {"method": "r²SCAN+U", "program": "dft", "energy_above_hull_meV_per_atom": 49, "magnetic_order": "ferrimagnetic"}, "notes_on_the_results": {"notes": ["Electrons, whose edge lies at Γ: 100 mₑ at 5° from [011], 250 at 10° from [01−1] and 390 at 11° from the normal to the bc plane, with a harmonic mean of 190. Their density-of-states mass, that of one band with both spins which would hold as many carriers as all their valleys do, is 19.6 mₑ. At the edge's own wavevector, the next band of its spin lies 0.06 eV higher. Among the states within 0.1 eV of the edge, that vertical distance falls to zero. The other spin's edge lies about 0.05 eV higher.", "HSE06 puts the conduction bottom at zone-boundary point k = (0, 0.5, 0), so the electrons' masses may differ from these.", "The gap of these bands, 1.22 eV, is well under HSE06's, 2.37, but HSE06 can overstate the gaps of such compounds, so either may be the nearer.", "The remaining notes are on the crystal's structure and ground state.", "The crystal's relaxation began in space group R3 with 36 atoms in the primitive cell, and didn't keep that symmetry."], "on_the_method": {"known_error": "We have no test on magnets or on bands as narrow as its electrons' and holes', whose masses depend strongly on the functional and the U, and whose real carriers often hop as small polarons."}}, "run_times": {"this_property": ["r²SCAN+U single point with band energies, 4 runs (36 atoms, 5×5×5 k-mesh, spin-polarised): from 2.7 min (bands at 63 k-points) to 7.0 min (bands at 320 k-points) on 16 vCPUs (AMD EPYC), summing to 20 min.", "BoltzTraP2, band interpolation and Boltzmann transport (36 atoms, 8 bands, 272 irreducible k-points): 4 s on 4 vCPUs (Intel Xeon).", "Together these used 5.4 vCPU-hours."]}}